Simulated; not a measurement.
{"formula": "Y2Pd4GaSn3", "space_group": "P-4m2", "property": "optical response and colour of a metal", "method": {"name": "r²SCAN", "program": "dft", "known_error": "In our tests on 21 metals, its reflectance near 633 nm missed the measured one by 4 percentage points in the median, but by 19 to 28 in copper, TiN and AuAl₂, and in an earlier test by 38 in VN."}, "notes": ["The spectrum is that of independent particles, without local fields or spin–orbit coupling. The free electrons' damping isn't calculated, but taken as 0.1 eV. The transitions between bands are smeared by 0.1 eV, and their lifetimes, which would smooth peaks and dips, are left out.", "A reflectance is a flat surface's at normal incidence, and the colour is that of its mirror reflection in daylight. They and ε are means over polarisations. The film is free-standing and has that mean ε, and the sunlight is AM1.5G. The sphere is far smaller than the wavelength, and a value for a range is a mean over photon energy. The dip is the lowest clear local minimum from 390 to 750 nm, and its place is only rough.", "The lowest plasmon is taken as the first energy at which ε₁ rises through zero with an ε₂ under 2, or under 5 if that zero is sharp. The strongest peak of energy loss can lie far higher. Over 8 eV ε₁ often grazes zero, so the plasmon can be many eV wide, and another zero could have counted. Its energy hasn't been tested against measurement."], "values": {"unscreened_plasma_energy_of_free_electrons_eV": 4.85, "least_unscreened_plasma_energy_over_polarisations_eV": 3.88, "polarisation_of_plasmon_and_onset": "across c", "lowest_plasmon_eV": 13.04, "interband_onset_eV": null, "reflectance_percent": {"450 nm": 40, "550 nm": 49, "633 nm": 60, "650 nm": 62}, "permittivity_at_633_nm": {"ε1": -6.2, "ε2": 11}, "dip_in_reflectance": {"wavelength_nm": 400, "reflectance_percent": 35}, "interband_ε2": {"0.5 eV": 64, "0.75 eV": 40, "1 eV": 27, "1.25 eV": 18, "1.5 eV": 14, "2 eV": 10, "3 eV": 8.1, "5 eV": 6.2}, "plasmonic_quality_−ε1/ε2_at_633_nm": 0.57, "colour_CIELAB": {"L*": 76, "a*": 3, "b*": 12, "C*": 12}, "sunlight_absorbed_by_an_opaque_piece_percent": 39, "daylight_through_a_10_nm_film_percent": 40, "width_of_hyperbolic_range_eV": 0.0, "absorption_of_a_small_sphere_in_water_um2_per_um3": {"400 to 700 nm": 26, "700 to 1350 nm": 6.4}, "mean_interband_ε2_from_800_to_2500_nm": 29}, "structure": {"cell": {"a": 4.364, "c": 10.905}, "sites": [["Y", "2g", 0, 0.5, 0.2556], ["Pd", "1a", 0, 0, 0], ["Pd", "1b", 0.5, 0.5, 0], ["Pd", "2g", 0, 0.5, 0.6294], ["Ga", "1c", 0.5, 0.5, 0.5], ["Sn", "1d", 0, 0, 0.5], ["Sn", "2g", 0, 0.5, 0.8645]], "relaxed_in": "r²SCAN", "starting_structure": "a guess, made by putting other elements into a known structure and scaling its cell"}, "ground_state": {"method": "r²SCAN", "program": "dft", "energy_above_hull_meV_per_atom": 63, "magnetic_order": "none"}, "notes_on_the_results": {"notes": ["The free electrons' plasma energy is 4.85 eV (5.3 across c and 3.9 along c). The plasmon is given for light polarised across c, where the crystal conducts best. That polarisation's ε₁ first rises through zero at 2.94 eV, but with an ε₂ of 7.0 that is too damped to count as a plasmon. The lowest zero that is sharp, or has little loss, is the plasmon at 13.04 eV.", "Up to 8 eV, the mean ε₂ of the transitions between bands has a local peak of 10 at 3.6 eV. For light polarised across c, the ε₂ of the transitions between bands is already over 1 at 0.3 eV, the lowest energy that is looked at, so no onset is given. A clear window, in which it stays under 1 just above the plasmon, is looked for only where the plasmon lies under 5 eV.", "At 633 nm, depending on the polarisation, it reflects 57% across c and 65% along c, a contrast of 8 points.", "The absorption of a small sphere of it in water has no strong, clear peak between 0.5 and 5 eV, but rises to 69 μm² per μm³ by 5 eV. The sphere's plasmon needs ε₁ near −3.5 and a small ε₂.", "From 4.59 eV to 5.57 eV, ε₁ is negative for one polarisation and positive for another, and that is the widest of several such stretches. But to count as hyperbolic it has to be larger in size than ε₂ in both, and no such range is 0.05 eV wide. Within that stretch it comes nearest at 5.24 eV, where ε is 0.85 + 6.5i across c and −2.2 + 5.9i along c."]}, "run_times": {"this_property": ["r²SCAN single point with independent-particle optics (10 atoms, 294 k-points, 147-point k-mesh for the optics, 168 bands, k·p interpolation between the k-points): 3.2 min on 4 vCPUs (Intel Xeon)."]}}